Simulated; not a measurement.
{"series": "The I2 stacking fault on (0 0 0 1) in wurtzite InN, by free carriers", "what_changes": "the free carriers", "about": "These values are gathered from the members' own records, and the series may have further members that aren't given here. A pair of members is compared in the methods that have both. The methods disagree on it if two put it in opposite orders, each by more than any stated margin, and it's otherwise too close to tell if one is within that margin. Signs are counted likewise. A percentage is null where the mean size is within the margin. Agreement between methods doesn't show that they're right.", "quantities": [{"quantity": "the fault's energy, in mJ/m²", "methods_and_checks": [{"for": ["10×10²⁰ free electrons per cm³", "2×10²⁰ free electrons per cm³", "2×10²⁰ free holes per cm³", "10×10²⁰ free holes per cm³"], "about": "r²SCAN relaxed a member in the DFT code, with plane waves and PAW, and any other functional is a single point on that structure, scaled to its own volume but for HSE06 and TASK. The carriers have a uniform background of opposite charge in place of dopants, in the neutral crystal's lattice. The smearing weakens their binding, and a deep level can draw only on the carriers of this short cell. Against measured intrinsic, I2 and single Shockley faults in 20 semiconductors, the median error was 10% (6 mJ/m²) in r²SCAN, 11% in HSE06, 18% in PBEsol and 29% in LDA. r²SCAN missed by a factor of 1.7 to 4.6 in ZnO, where it was low, and in GaN, InN, BeO, ZnS and ZnSe, where it was high. Other stackings' energies weren't checked. The effect of strain or of carriers hasn't been checked against measurements."}, {"for": ["none"], "about": "r²SCAN relaxed a member in the DFT code, with plane waves and PAW, and any other functional is a single point on that structure, scaled to its own volume but for HSE06 and TASK. Against measured intrinsic, I2 and single Shockley faults in 20 semiconductors, the median error was 10% (6 mJ/m²) in r²SCAN, 11% in HSE06, 18% in PBEsol and 29% in LDA. r²SCAN missed by a factor of 1.7 to 4.6 in ZnO, where it was low, and in GaN, InN, BeO, ZnS and ZnSe, where it was high. Other stackings' energies weren't checked."}], "members": [{"member": "10×10²⁰ free electrons per cm³", "note": "In HSE06 the DFT code warned of excitonic_instability. That is a numerical caution on a cell with little or no gap, and not a finding.", "r2SCAN": 71.6, "HSE06": 86.5, "PBEsol": 58.1, "LDA": 57.3}, {"member": "2×10²⁰ free electrons per cm³", "r2SCAN": 81.5, "HSE06": 97.8, "PBEsol": 66.9, "LDA": 66.7}, {"member": "none", "r2SCAN": 84.0, "HSE06": 101.0, "PBEsol": 68.8, "LDA": 68.9}, {"member": "2×10²⁰ free holes per cm³", "r2SCAN": 82.8, "HSE06": 99.8, "PBEsol": 67.8, "LDA": 67.9}, {"member": "10×10²⁰ free holes per cm³", "note": "In HSE06 the DFT code warned of excitonic_instability. That is a numerical caution on a cell with little or no gap, and not a finding.", "r2SCAN": 81.7, "HSE06": 97.8, "PBEsol": 66.8, "LDA": 66.8}], "agreement": {"margin": 2.0, "all methods": {"on_each_member's_sign": {"agree": 5, "disagree": 0}, "on_each_pair's_order": {"agree": 4, "disagree": 0, "too_close_to_tell": 6}}, "HSE06 against r2SCAN": {"on_each_member's_sign": {"agree": 5, "disagree": 0}, "on_each_pair's_order": {"agree": 6, "disagree": 0, "too_close_to_tell": 4}, "mean_difference": 16.3, "mean_absolute_difference_as_percent_of_the_mean_size": 20.2, "mean_absolute_difference_in_changes_between_members_as_percent_of_their_mean_size": 19.5}, "PBEsol against r2SCAN": {"on_each_member's_sign": {"agree": 5, "disagree": 0}, "on_each_pair's_order": {"agree": 4, "disagree": 0, "too_close_to_tell": 6}, "mean_difference": -14.6, "mean_absolute_difference_as_percent_of_the_mean_size": 18.2, "mean_absolute_difference_in_changes_between_members_as_percent_of_their_mean_size": 14.6}, "LDA against r2SCAN": {"on_each_member's_sign": {"agree": 5, "disagree": 0}, "on_each_pair's_order": {"agree": 6, "disagree": 0, "too_close_to_tell": 4}, "mean_difference": -14.8, "mean_absolute_difference_as_percent_of_the_mean_size": 18.4, "mean_absolute_difference_in_changes_between_members_as_percent_of_their_mean_size": 6.5}}}]}